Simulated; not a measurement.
{"formula": "KAlTe2", "space_group": "I4/mcm", "property": "refractive index and optical absorption", "method": {"name": "r²SCAN+rVV10 by independent particles, moved to HSE06's gap, without excitons, local fields, phonons or spin–orbit coupling", "program": "dft", "known_error": "In our tests on 54 crystals with direct gaps over 1.2 eV, it missed the refractive index measured below the gap by 3% on average, while Abbe numbers were about a quarter too high, and absorption near the edge was often only half the measured."}, "notes": ["If p, d or f levels of Te form a band edge, spin–orbit coupling mixes them, which can brighten a weak or forbidden transition, though not one that parity forbids, and can shrink the spread between polarisations.", "The onsets share the error of HSE06's gap. In our tests on 150 semiconductors to which it gave 1 to 4 eV, HSE06 missed the measured gap by 0.3 eV on average, and was up to about 1 eV too narrow in ionic ones.", "Coordinates of k are in the reciprocal axes of the conventional cell.", "The remaining notes are on the crystal's structure and ground state.", "The gap in r²SCAN+rVV10 is typically 20 to 30% too narrow, by our tests.", "With spin–orbit coupling a gap in r²SCAN+rVV10 is usually too narrow, so it needn't be nearer the real one than the gap without."], "values": {"refractive_index_at_long_wavelengths": 2.44, "electronic_permittivity": 5.97, "refractive_index_at_589_nm": 2.62, "refractive_index_at_589_nm_by_polarisation": {"across c": 2.53, "along c": 2.79}, "birefringence_at_long_wavelengths": 0.209, "birefringence_at_589_nm": 0.26, "abbe_number": null, "onset_of_direct_absorption_at_1_per_μm_eV": 3.24, "onset_above_band_gap_eV": 0.8, "onset_of_direct_absorption_at_10_per_μm_eV": 3.62, "direct_absorption_at_589_nm_per_μm": 0, "efficiency_of_an_ideal_solar_cell_0.5_μm_thick_by_direct_absorption_percent": 2.1}, "structure": {"cell": {"a": 8.559, "c": 6.927}, "sites": [["K", "4a", 0, 0, 0.25], ["Al", "4b", 0, 0.5, 0.25], ["Te", "8h", 0.1654, 0.6654, 0]], "relaxed_in": "r²SCAN+rVV10", "starting_structure": "a calculated one from the Materials Project"}, "ground_state": {"method": "r²SCAN+rVV10", "program": "dft", "energy_above_hull_meV_per_atom": 0, "magnetic_order": "none"}, "notes_on_the_results": {"notes": ["Every transition is moved up by 0.36 eV, which makes the least direct gap 2.54 eV, as in HSE06. The band gap in HSE06 is 2.43 eV, and without phonons nothing is absorbed between the two.", "The transition across r²SCAN+rVV10's least direct gap, at the zone-boundary point k = (1, 0, 0), is forbidden or nearly so: its Kane energy 2|p|²/m is under 0.01 eV. The first transition at that point whose mean Kane energy is 1 eV or more lies 1.51 eV higher.", "Direct absorption that is under 1 per μm, but can still matter in a thick piece, begins at the least direct gap of 2.54 eV.", "Some polarisation reaches 1 per μm at 3.22 eV, and at 3.35 eV all of them do, a spread of 0.13 eV. By axis, it is first reached at 3.22 eV across c and 3.35 eV along c.", "Up to 10 eV, the mean ε₂, smoothed, has a peak of 13 at 5.7 eV.", "The mean index rises by 0.1526 from 656 to 486 nm, for an Abbe number of 10.6, which doesn't count, since the crystal absorbs at or near those wavelengths.", "Sunlight (AM1.5G) offers 7.1 mA/cm² above the band gap of 2.43 eV, of which a film 500 nm thick on a mirror, with no reflection at its front, absorbs 1.1 by direct transitions. With only the radiative loss of a perfect absorber with that gap, a film's efficiency would be 2.1%.", "Spin–orbit coupling, which is left out, narrows the band gap by 0.17 eV, but hardly changes the least direct one."]}, "run_times": {"this_property": ["HSE06 single point with band energies (8 atoms, 45 k-points, bands at 5 k-points): 25 s on 16 vCPUs (Intel Xeon).", "r²SCAN+rVV10 single point with independent-particle optics, 2 runs (8 atoms, 4×4×4 k-mesh): 14 s (1 k-point for the optics, 16 empty bands) and 82 s (45 empty bands) on 4 vCPUs (AMD EPYC).", "Together these used 13 vCPU-minutes."]}}